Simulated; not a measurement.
{"formula": "Hf4MoPd3", "space_group": "P4/mmm", "property": "relaxed structure and formation energy", "method": {"name": "r²SCAN", "program": "dft", "known_error": "On alloys and other crystals with few anions or none in our tests, it missed measured formation enthalpies by 0.05 eV per atom and volumes by 1.5% on average. Its competing phases and elements may have used any of our builds. Put on one zero, their energies agreed within 0.13 meV per atom in nine of ten, but about one magnetic run in fifty ended in another state."}, "notes": ["A learned potential took the relaxation's first steps, and DFT finished it. No distortion of lower symmetry was looked for, except any that an order of spins or orbitals brings, so the crystal may be unstable against one.", "The values with spin–orbit coupling rest on a further run, with no atom moved. All the others leave it out.", "The hull is built from a list of measured and predicted phases of these elements, in the same method. Most of those were relaxed by a learned potential and then loosely by DFT, which in a few left the potential's cell as it was.", "In our tests the cohesive energies of 22 transition metals missed by 0.4 eV per atom on average, and a compound carries its elements' errors in proportion.", "The states at the Fermi level are averaged over about 0.1 eV.", "A label such as Hf1 counts that element's sites, in the structure's order.", "The formation energy is relative to hcp Hf, bcc Mo and fcc Pd (ferromagnetic in r²SCAN, unlike the real metal; the moments lower that metal by about 10 meV per Pd atom).", "Our list of phases has no other structure of this formula, so none was compared."], "values": {"formation_energy_eV_per_atom": -0.511, "energy_above_hull_meV_per_atom": 58, "cohesive_energy_eV_per_atom": 5.93, "band_gap_eV": 0.0, "states_at_fermi_level_per_eV_per_atom": 0.84, "unenhanced_sommerfeld_coefficient_mJ_per_K2_per_mol_of_atoms": 1.97, "density_g_per_cm3": 12.93, "volume_Å3_per_atom": 18.12, "magnetic_order": "none", "formation_energy_with_spin_orbit_eV_per_atom": -0.513, "band_gap_with_spin_orbit_eV": 0.0, "states_at_fermi_level_with_spin_orbit_per_eV_per_atom": 0.85, "dimensions_of_bonding": 3, "is_polar": false, "nearest_neighbours_Å": {"Hf–Mo": 2.82, "Hf–Pd": 2.86}, "neighbours": {"Hf1": "4 Mo at 2.82 Å, 4 Pd at 2.92 Å and 6 Hf (1 at 3.17, 4 at 3.30 and 1 at 3.39 Å)", "Hf2": "8 Pd (4 at 2.86 and 4 at 2.87 Å) and 6 Hf (4 at 3.30, 1 at 3.34 and 1 at 3.39 Å)", "Mo": "8 Hf at 2.82 Å, 4 Mo at 3.30 Å and 2 Pd at 3.33 Å", "Pd1": "8 Hf at 2.87 Å and 6 Pd (4 at 3.30 and 2 at 3.31 Å)", "Pd2": "8 Hf (4 at 2.86 and 4 at 2.92 Å), 5 Pd (4 at 3.30 and 1 at 3.31 Å) and 1 Mo at 3.33 Å"}, "lowest_mixture_of_other_formulas": [{"formula": "HfPd", "space_group": "Cmcm", "share_of_atoms": 0.5, "formation_energy_eV_per_atom": -0.684, "structure_is_from": "the Materials Project"}, {"formula": "Hf2MoPd", "space_group": "P4/mmm", "share_of_atoms": 0.5, "formation_energy_eV_per_atom": -0.454, "structure_is_from": "OQMD"}], "energy_above_that_mixture_meV_per_atom": 58}, "structure": {"cell": {"a": 3.302, "c": 13.295}, "sites": [["Hf", "2g", 0, 0, 0.1193], ["Hf", "2g", 0, 0, 0.3744], ["Mo", "1c", 0.5, 0.5, 0], ["Pd", "1d", 0.5, 0.5, 0.5], ["Pd", "2h", 0.5, 0.5, 0.2507]], "relaxed_in": "r²SCAN", "before_relaxation": {"source": "a calculated one from the Alexandria database", "space_group": "P4/mmm", "cell": {"a": 3.327, "c": 13.265}, "sites": [["Hf", "2g", 0, 0, 0.1197], ["Hf", "2g", 0, 0, 0.3756], ["Mo", "1c", 0.5, 0.5, 0], ["Pd", "1d", 0.5, 0.5, 0.5], ["Pd", "2h", 0.5, 0.5, 0.2507]]}}, "notes_on_the_results": {"notes": ["No lower state came from starting with parallel or opposed spins."]}, "run_times": {"relaxation_and_ground_state": ["The learned potential PET-MAD, first guess at the structure, which DFT may not use (8 atoms): 10 s on 4 vCPUs (Intel Xeon).", "r²SCAN single point, 9 runs: from 16 s (8 atoms, 256 k-points, light settings) to 65 s (16 atoms, 128 k-points, spin-polarised, light settings) on 4 vCPUs (Intel Xeon), summing to 5.5 min.", "r²SCAN single point (16 atoms, 128 k-points, spin-polarised, light settings): 50 s on 16 vCPUs (Intel Xeon).", "r²SCAN relaxation (8 atoms, 256 k-points, 7 steps): 53 s on 4 vCPUs (Intel Xeon).", "r²SCAN single point with band energies (8 atoms, 288 k-points, bands at 169 k-points): 42 s on 4 vCPUs (Intel Xeon).", "r²SCAN single point with density of states (8 atoms, 144 k-points, 1,152-point k-mesh for the density of states): 28 s on 4 vCPUs (Intel Xeon).", "r²SCAN+SOC single point with density of states (8 atoms, 144 k-points, 1,152-point k-mesh for the density of states): 27 s on 16 vCPUs (Intel Xeon).", "Together these used 52 vCPU-minutes."]}}